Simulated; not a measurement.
{"formula": "Cr3Mn", "space_group": "Immm", "property": "relaxed structure and formation energy", "method": {"name": "r²SCAN", "program": "dft", "known_error": "On magnetic metals in our tests, it missed measured formation enthalpies by 0.08 eV per atom and volumes by 2% on average. Its competing phases and elements may have used any of our builds. Put on one zero, their energies agreed within 0.13 meV per atom in nine of ten, but about one magnetic run in fifty ended in another state."}, "notes": ["A learned potential took the relaxation's first steps, and DFT finished it. No distortion of lower symmetry was looked for, except any that an order of spins or orbitals brings, so the crystal may be unstable against one.", "The hull is built from a list of measured and predicted phases of these elements, in the same method. Most of those were relaxed by a learned potential and then loosely by DFT, which in a few left the potential's cell as it was.", "In our tests the cohesive energies of 22 transition metals missed by 0.4 eV per atom on average, and a compound carries its elements' errors in proportion.", "The states at the Fermi level are averaged over about 0.1 eV.", "A label such as Cr1 counts that element's sites, in the structure's order.", "The formation energy is relative to antiferromagnetic bcc Cr and antiferromagnetic δ-Mn (lower in r²SCAN than its usual form).", "r²SCAN puts the magnetic metals Cr, Fe and Co too low in energy beside many of their compounds, so one that has been made can seem unstable, most of all where that element is among its competing phases. In our tests, the formation energies of CoSb, Co₂P, Zr₂Co, HfCo₂, FeGe, FeSi and Cr₃Si lay about 0.1 to 0.2 eV per atom above measured ones, but those of Pt's alloys with Cr or Fe (CrPt₃, FePt, FePt₃ and Fe₃Pt) lay about as far below.", "r²SCAN can give a metal moments that are too large, or that the real one lacks, and can choose the wrong order.", "r²SCAN's large moments on Cr made several metals' volumes over 5% too large in our tests."], "caution": "Some of these results are doubtful; see the notes after them.", "structure": {"cell": {"a": 2.982, "b": 4.275, "c": 8.549}, "sites": [["Cr", "2a", 0, 0, 0], ["Cr", "4j", 0.5, 0, 0.2493], ["Mn", "2c", 0.5, 0.5, 0]], "relaxed_in": "r²SCAN", "before_relaxation": {"source": "a calculated one from the Alexandria database", "space_group": "Immm", "cell": {"a": 2.833, "b": 3.999, "c": 8.021}, "sites": [["Cr", "2a", 0, 0, 0], ["Cr", "4j", 0.5, 0, 0.2462], ["Mn", "2c", 0.5, 0.5, 0]]}}, "values": {"formation_energy_eV_per_atom": 0.041, "energy_above_hull_meV_per_atom": 41, "cohesive_energy_eV_per_atom": 3.38, "band_gap_eV": 0.0, "states_at_fermi_level_per_eV_per_atom": 0.62, "unenhanced_sommerfeld_coefficient_mJ_per_K2_per_mol_of_atoms": 1.47, "density_g_per_cm3": 6.43, "volume_Å3_per_atom": 13.62, "magnetic_order": "antiferromagnetic", "kind_of_order_is_decided_in_this_method": true, "net_moment_μB_per_formula_unit": 0.0, "dimensions_of_bonding": 3, "is_polar": false, "nearest_neighbours_Å": {"Cr–Cr": 2.6, "Cr–Mn": 2.61}, "neighbours": {"Cr1": "10 Cr (4 at 2.60, 2 at 2.98 and 4 at 3.03 Å) and 4 Mn at 2.61 Å", "Cr2": "10 Cr (6 at 2.60 to 2.61 and 4 at 2.98 to 3.03 Å) and 4 Mn (2 at 2.61 and 2 at 3.02 Å)", "Mn": "12 Cr (8 at 2.61 and 4 at 3.02 Å) and 2 Mn at 2.98 Å"}, "lowest_mixture_of_other_formulas": [{"formula": "Cr", "share_of_atoms": 0.75}, {"formula": "Mn", "share_of_atoms": 0.25}], "energy_above_that_mixture_meV_per_atom": 41}, "notes_on_the_results": {"notes": ["In a separate calculation of its elastic constants at 0 K, a strain lowered the structure's energy, so it came out mechanically unstable. These values are for it undistorted.", "Another structure of this formula, one built by analogy in space group Fm-3m, lies 9 meV per atom below the crystal. That structure has a formation energy of 0.032 eV per atom and 13.6 Å³ per atom, and is listed with 4 atoms in its primitive cell. On its own mesh of k-points, that structure's gap is zero in r²SCAN."]}, "run_times": {"relaxation_and_ground_state": ["The learned potential PET-OMat, first guess at the structure, which DFT may not use (4 atoms): 13 s on 4 vCPUs (AMD EPYC).", "r²SCAN single point, 3 runs (4 atoms, spin-polarised): from 21 s (560 k-points, light settings) to 59 s (648 k-points, light settings) on 4 vCPUs, summing to 1.7 min.", "r²SCAN relaxation, 6 runs (spin-polarised): from 12 s (8 atoms, 420 k-points, 8 steps) to 41 s (4 atoms, 5,184 k-points, 6 steps) on 16 vCPUs (Intel Xeon), summing to 2.1 min.", "r²SCAN single point, 26 runs (light settings): from 7 s (4 atoms, 648 k-points) to 38 s (8 atoms, 384 k-points, spin-polarised) on 4 vCPUs, summing to 6.9 min.", "r²SCAN single point, 3 runs (8 atoms, spin-polarised): from 10 s to 12 s (both of those: 384 k-points, light settings) on 16 vCPUs (Intel Xeon), summing to 33 s.", "r²SCAN single point with band energies (8 atoms, 768 k-points, bands at 342 k-points, spin-polarised): 20 s on 16 vCPUs (Intel Xeon).", "Together these used 83 vCPU-minutes."]}}